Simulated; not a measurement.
{"material": "amorphous SiO₂/largely crystalline HfO₂ with an oxide layer of 50% Mg and 50% Nb, at 10.9×10¹⁴ cations/cm²", "family": "thinner and thicker dipole layers between amorphous silica and largely crystalline hafnia", "design": {"dopant": "Mg", "codopant": "Nb", "share": 50, "cations": 12}, "added_cations_1e14_per_cm2": {"Mg": 5.44, "Nb": 5.44}, "method": "Learned potentials made this structure. NEP89 quenched the two films, and PET-MAD relaxed them, and then, with every mass set to 25 u, melted the middle of the stack at 5000 K, held it at 3200 K for 4.5 ps, cooled it to 1400 K in 9 ps and then to 100 K, and relaxed it. r²SCAN at 500 eV (PAW, Γ point, dipole correction) then relaxed it for up to 12 steps, towards 0.12 eV/Å. Atoms tagged 0 stayed where the potentials put them, and those tagged 2 moved as one body. The undoped stacks' and crystalline oxides' values were calculated beforehand in the DFT code, with the same PAW files. A threshold shift is the vacuum step of a blank, which is the same stack with a layer of HfO₂, less this stack's. The blank's layer has as many cations as this one. What HSE06 adds to the blank is taken from a blank with eight. No cell was tested for whether bonds still join the silica to the hafnia.", "check_against_measurements": "At this dose the method failed its check. With La, Al and Y, mean shifts from the blank were 0.37 V off, where predicting no shift gives 0.29, though the three came out in the measured order. From the stack with no layer, which wasn't the check's zero, they were 0.20 V off. The measured values were interpolated or scaled from other doses, and the other elements and quantities are unchecked at this one. Measured with Mg alone, in other stacks: −0.2 V (Ritzenthaler et al., ICICDT 2015) and −0.5 V (Sato et al., VLSI Symposium 2008), both at unknown doses. No measured shift was compared for Nb.", "limits": "There is no silicon channel, gate metal or fixed charge, and the layer was put at the interface by hand. The potentials have no explicit long-range electrostatics. PET-MAD's energies favour large dipoles more than r²SCAN's do, so it probably exaggerates differences between layers. The slab's free faces can set its gap. The melt's height is fixed by an assumed volume for each oxide, which the added thickness mostly repeats.", "note": "This is one small glass. Its step scatters from glass to glass by 0.6 to 1.2 V, depending on the layer, so only the mean of many is a prediction. A state's shares are as the DFT code divides it among the atoms, and another division would give other shares.", "zero_of_the_shifts": "The blank only adds HfO₂ to HfO₂, which should shift nothing, yet its vacuum step lies 0.41 ± 0.05 V from that of the stack with no layer, for an unknown cause. So the zero of these shifts is unsure by about that much, and those from the blank were mostly more negative than the measured ones. This layer's mean shift is negative from the blank and positive from the stack with no layer, so the calculation doesn't show which way it moves a threshold.", "threshold_shift_of_all_cells_V": {"mean": -0.16, "standard_error": 0.075, "cells": 128, "mean_from_the_stack_with_no_layer": 0.25}, "r2SCAN": {"vacuum_step_hafnia_less_silica_eV": -1.882, "slab_gap_eV": 3.226, "highest_filled_state_shares": {"O": 0.94, "Si": 0.04, "Hf": 0.0, "Mg": 0.01, "Nb": 0.0}, "lowest_empty_state_shares": {"O": 0.33, "Si": 0.0, "Hf": 0.04, "Mg": 0.0, "Nb": 0.62}, "threshold_shift_V": 0.813, "largest_force_left_eV_per_angstrom": 0.108, "dopants": {"Mg": {"effective_coordination_number": 4.26, "oxygen_bond_angstrom": 2.019, "share_of_its_oxygens_on_Si": 0.26, "share_of_its_oxygens_on_Hf": 0.42}, "Nb": {"effective_coordination_number": 4.41, "oxygen_bond_angstrom": 1.902, "share_of_its_oxygens_on_Si": 0.21, "share_of_its_oxygens_on_Hf": 0.46}}, "Si_O_Si_bridges": 43, "oxygens_on_one_Si": 10, "O_O_bonds": 0}, "HSE06_on_that_structure": {"vacuum_step_hafnia_less_silica_eV": -2.055, "slab_gap_eV": 4.341}, "structure_from_the_learned_potentials": {"cell_angstrom": [10.5, 10.5, 30.0], "elements": "O O Si O Si O Si O O O O Si O Si O O Si O O O O O O Si O O O O Si O O O Si Si Si O O Si O O Si O Si O O Si Si O O Si O Si Si O Si Si O O O O O O O O O O O Si O O Si Si O O Hf Hf O O O Hf Hf O O O O Hf Hf O Hf O Hf Hf O O O O O O O Hf Hf O O O O O O O O O Hf Hf O O O Hf Hf O O Hf O Hf O O O O Hf O Hf Hf O Hf Hf O O O O O Hf O Hf O O O O Mg O Nb Mg O O Mg O Nb O Mg O O O O O O Nb O O O Nb Mg O O O O Nb O Nb Mg O", "tags": "000011001110110101010000001100001000010110110011101011110100011001001010111221221112122122212111212211112111122112121222212221112221122212121221111111111111111111111111111111111", "positions_angstrom": [[2.664, 7.051, 7.461], [5.564, 3.476, 7.933], [6.219, 0.589, 6.963], [2.446, 10.055, 8.873], [3.471, 5.545, 12.798], [5.562, 0.872, 10.198], [6.163, 3.412, 6.432], [1.375, 8.033, 5.428], [4.066, 1.534, 16.133], [6.655, 6.727, 10.078], [9.641, 8.438, 11.518], [8.824, 4.387, 7.25], [4.712, 6.301, 12.022], [4.589, 1.856, 11.159], [7.292, 1.156, 8.075], [0.344, 5.789, 11.424], [5.41, 6.345, 5.939], [4.122, 7.262, 9.74], [6.736, 7.254, 5.629], [0.171, 10.31, 9.985], [0.376, 8.959, 7.68], [8.032, 5.595, 7.93], [9.531, 3.603, 8.49], [0.558, 3.048, 8.512], [3.46, 4.846, 8.511], [6.916, 9.828, 6.228], [4.391, 4.788, 13.923], [7.462, 2.58, 10.568], [0.179, 8.973, 6.081], [4.008, 6.889, 5.245], [3.392, 2.081, 8.533], [5.607, 4.732, 5.615], [1.062, 4.288, 11.419], [7.649, 8.38, 6.42], [3.836, 6.4, 8.388], [9.908, 4.815, 6.11], [5.872, 1.86, 5.966], [9.562, 10.051, 11.145], [5.21, 6.528, 7.537], [1.152, 7.893, 9.955], [7.001, 2.975, 12.108], [7.77, 8.082, 8.03], [5.321, 7.257, 10.85], [9.271, 6.721, 9.7], [9.162, 8.438, 5.782], [3.307, 0.58, 7.91], [7.854, 6.787, 8.978], [10.031, 0.399, 12.445], [8.119, 2.539, 13.179], [0.934, 4.253, 6.004], [2.618, 4.611, 11.801], [4.21, 3.451, 8.796], [7.126, 1.157, 9.777], [3.161, 1.339, 11.576], [1.062, 9.287, 9.097], [6.086, 8.897, 13.285], [0.987, 2.714, 5.382], [4.587, 3.311, 10.358], [1.383, 4.032, 7.533], [1.86, 5.415, 5.371], [4.829, 0.07, 7.659], [1.071, 3.375, 10.029], [8.128, 0.043, 10.49], [2.594, 0.757, 6.455], [7.766, 3.491, 6.451], [5.605, 2.181, 12.431], [0.278, 0.039, 5.575], [2.464, 6.873, 5.841], [5.741, 8.596, 11.707], [0.528, 1.597, 7.764], [10.386, 7.201, 10.724], [1.073, 1.298, 6.234], [2.217, 2.208, 19.688], [8.173, 7.253, 16.475], [9.468, 5.282, 20.339], [2.496, 8.678, 24.335], [1.025, 8.68, 22.941], [0.977, 5.092, 19.752], [8.996, 8.689, 22.734], [2.498, 1.676, 24.334], [0.868, 8.683, 20.484], [0.122, 0.001, 21.1], [9.249, 8.697, 19.49], [1.35, 10.429, 24.755], [7.84, 3.853, 20.386], [2.497, 5.174, 24.332], [10.413, 3.427, 23.219], [9.156, 5.837, 18.397], [7.75, 5.179, 24.319], [3.795, 6.926, 24.705], [5.16, 6.928, 23.229], [0.352, 1.755, 20.169], [3.793, 10.427, 24.71], [6.198, 9.057, 19.255], [5.223, 6.955, 21.179], [2.456, 7.332, 20.902], [8.996, 1.678, 22.737], [7.725, 6.543, 20.695], [1.028, 5.176, 22.936], [5.157, 10.428, 23.232], [7.693, 5.366, 16.938], [5.017, 10.369, 21.182], [3.937, 7.529, 18.669], [6.305, 5.445, 18.479], [3.742, 8.682, 22.749], [7.879, 4.949, 14.825], [10.359, 6.979, 21.178], [1.494, 1.47, 17.077], [2.142, 9.477, 15.731], [6.272, 8.679, 22.935], [5.161, 3.427, 23.228], [2.508, 5.399, 20.819], [7.738, 0.1, 21.085], [6.274, 1.676, 22.942], [10.293, 3.361, 21.118], [10.415, 6.928, 23.217], [9.742, 7.89, 17.644], [9.047, 6.931, 24.687], [6.604, 10.426, 24.753], [7.749, 8.679, 24.32], [9.0, 5.18, 22.734], [4.148, 8.583, 20.521], [1.35, 3.428, 24.755], [9.045, 10.431, 24.697], [3.746, 1.675, 22.748], [1.113, 8.531, 18.536], [2.667, 8.193, 17.232], [6.787, 4.574, 12.458], [7.751, 1.677, 24.325], [10.412, 10.431, 23.222], [3.794, 3.423, 24.704], [7.767, 8.68, 20.764], [7.096, 1.963, 20.785], [6.274, 5.179, 22.934], [6.605, 3.431, 24.75], [1.352, 6.925, 24.75], [4.075, 5.039, 19.705], [9.044, 3.43, 24.69], [4.378, 5.636, 17.647], [3.746, 5.174, 22.748], [6.156, 5.189, 20.462], [1.028, 1.679, 22.94], [6.606, 6.93, 24.748], [9.641, 1.549, 18.626], [7.476, 9.643, 13.694], [3.572, 1.111, 20.71], [4.302, 1.049, 18.754], [3.008, 2.167, 17.735], [1.373, 1.469, 12.378], [6.875, 1.429, 18.868], [5.471, 3.239, 21.128], [0.527, 0.248, 15.81], [9.659, 9.425, 16.389], [0.957, 6.501, 14.781], [9.353, 1.425, 15.529], [8.569, 0.786, 13.726], [7.958, 3.3, 17.055], [2.576, 9.842, 20.349], [7.011, 0.241, 16.686], [0.414, 3.308, 12.518], [5.781, 5.458, 16.064], [0.274, 4.854, 14.874], [8.405, 1.564, 17.181], [3.288, 6.61, 16.296], [0.839, 7.118, 16.599], [2.447, 6.578, 13.516], [3.507, 0.123, 15.031], [9.451, 3.795, 13.897], [4.801, 9.689, 13.954], [6.389, 7.396, 13.968], [10.12, 7.512, 14.142], [3.292, 3.943, 17.395], [6.198, 5.487, 14.065], [4.413, 9.545, 16.915], [5.714, 10.407, 18.031], [8.533, 8.409, 14.932], [2.094, 0.916, 14.183]]}, "structure_after_r2SCAN": {"cell_angstrom": [10.5, 10.5, 30.0], "elements": "O O Si O Si O Si O O O O Si O Si O O Si O O O O O O Si O O O O Si O O O Si Si Si O O Si O O Si O Si O O Si Si O O Si O Si Si O Si Si O O O O O O O O O O O Si O O Si Si O O Hf Hf O O O Hf Hf O O O O Hf Hf O Hf O Hf Hf O O O O O O O Hf Hf O O O O O O O O O Hf Hf O O O Hf Hf O O Hf O Hf O O O O Hf O Hf Hf O Hf Hf O O O O O Hf O Hf O O O O Mg O Nb Mg O O Mg O Nb O Mg O O O O O O Nb O O O Nb Mg O O O O Nb O Nb Mg O", "tags": "000011001110110101010000001100001000010110110011101011110100011001001010111221221112122122212111212211112111122112121222212221112221122212121221111111111111111111111111111111111", "positions_angstrom": [[2.664, 7.051, 7.461], [5.564, 3.476, 7.933], [6.219, 0.589, 6.963], [2.446, 10.055, 8.873], [3.588, 5.406, 12.675], [5.616, 0.814, 10.172], [6.163, 3.412, 6.432], [1.375, 8.033, 5.428], [4.304, 1.334, 15.914], [6.692, 6.644, 10.029], [9.703, 8.371, 11.524], [8.824, 4.387, 7.25], [4.833, 6.208, 11.948], [4.661, 1.808, 11.122], [7.292, 1.156, 8.075], [0.415, 5.72, 11.359], [5.41, 6.345, 5.939], [4.126, 7.252, 9.738], [6.736, 7.254, 5.629], [0.193, 10.266, 9.982], [0.376, 8.959, 7.68], [8.032, 5.595, 7.93], [9.531, 3.603, 8.49], [0.558, 3.048, 8.512], [3.46, 4.846, 8.511], [6.916, 9.828, 6.228], [4.523, 4.611, 13.752], [7.566, 2.487, 10.513], [0.179, 8.973, 6.081], [4.008, 6.889, 5.245], [3.392, 2.081, 8.533], [5.607, 4.732, 5.615], [1.125, 4.224, 11.37], [7.649, 8.38, 6.42], [3.836, 6.4, 8.388], [9.908, 4.815, 6.11], [5.872, 1.86, 5.966], [9.597, 9.979, 11.136], [5.21, 6.528, 7.537], [1.2, 7.859, 9.932], [7.097, 2.881, 12.037], [7.77, 8.082, 8.03], [5.376, 7.205, 10.775], [9.318, 6.718, 9.674], [9.162, 8.438, 5.782], [3.307, 0.58, 7.91], [7.9, 6.785, 8.963], [10.099, 0.322, 12.424], [8.189, 2.452, 13.13], [0.934, 4.253, 6.004], [2.701, 4.511, 11.677], [4.21, 3.451, 8.796], [7.177, 1.077, 9.753], [3.24, 1.275, 11.535], [1.083, 9.258, 9.087], [6.223, 8.811, 13.125], [0.987, 2.714, 5.382], [4.649, 3.273, 10.34], [1.383, 4.032, 7.533], [1.86, 5.415, 5.371], [4.829, 0.07, 7.659], [1.11, 3.304, 10.004], [8.159, -0.055, 10.473], [2.594, 0.757, 6.455], [7.766, 3.491, 6.451], [5.697, 2.114, 12.378], [0.278, 0.039, 5.575], [2.464, 6.873, 5.841], [5.82, 8.553, 11.566], [0.528, 1.597, 7.764], [10.447, 7.15, 10.705], [1.073, 1.298, 6.234], [2.473, 2.016, 19.439], [8.23, 7.18, 16.297], [9.683, 5.052, 19.992], [2.728, 8.435, 24.02], [1.257, 8.438, 22.626], [1.19, 4.872, 19.365], [9.228, 8.446, 22.419], [2.73, 1.433, 24.019], [1.066, 8.462, 20.194], [0.344, -0.218, 20.8], [9.42, 8.47, 19.263], [1.582, 10.186, 24.44], [8.072, 3.616, 20.073], [2.729, 4.931, 24.017], [10.645, 3.184, 22.904], [9.34, 5.653, 18.086], [7.982, 4.936, 24.004], [4.027, 6.684, 24.39], [5.392, 6.685, 22.914], [0.605, 1.526, 19.874], [4.025, 10.184, 24.395], [6.391, 8.858, 18.893], [5.492, 6.774, 20.859], [2.676, 7.096, 20.578], [9.228, 1.435, 22.422], [7.959, 6.294, 20.394], [1.26, 4.934, 22.621], [5.389, 10.185, 22.916], [7.847, 5.256, 16.683], [5.272, 10.121, 20.874], [4.122, 7.324, 18.357], [6.464, 5.252, 18.208], [3.974, 8.439, 22.434], [8.023, 4.891, 14.604], [10.616, 6.712, 20.867], [1.73, 1.153, 16.877], [2.287, 9.209, 15.422], [6.504, 8.436, 22.62], [5.393, 3.184, 22.914], [2.654, 5.16, 20.523], [7.963, -0.136, 20.785], [6.506, 1.433, 22.627], [10.558, 3.133, 20.81], [10.647, 6.685, 22.902], [9.867, 7.766, 17.385], [9.279, 6.688, 24.372], [6.836, 10.183, 24.438], [7.981, 8.436, 24.006], [9.232, 4.937, 22.419], [4.346, 8.35, 20.189], [1.582, 3.185, 24.44], [9.277, 10.188, 24.382], [3.978, 1.432, 22.433], [1.274, 8.468, 18.256], [2.801, 8.003, 16.966], [6.903, 4.492, 12.274], [7.983, 1.434, 24.01], [10.644, 10.188, 22.907], [4.026, 3.181, 24.39], [7.882, 8.449, 20.464], [7.326, 1.729, 20.488], [6.506, 4.936, 22.62], [6.837, 3.189, 24.435], [1.584, 6.682, 24.435], [4.257, 4.84, 19.448], [9.276, 3.187, 24.375], [4.516, 5.436, 17.376], [3.978, 4.931, 22.433], [6.366, 4.959, 20.163], [1.26, 1.436, 22.625], [6.838, 6.687, 24.433], [9.84, 1.412, 18.373], [7.614, 9.537, 13.507], [3.823, 0.872, 20.413], [4.541, 0.856, 18.481], [3.215, 1.95, 17.492], [1.442, 1.394, 12.293], [7.087, 1.197, 18.58], [5.692, 2.998, 20.82], [0.695, 0.078, 15.518], [9.835, 9.248, 16.073], [1.13, 6.24, 14.688], [9.55, 1.326, 15.36], [8.633, 0.697, 13.668], [8.08, 3.169, 16.81], [2.8, 9.625, 20.087], [7.2, 0.111, 16.357], [0.498, 3.234, 12.465], [5.908, 5.343, 15.82], [0.452, 4.596, 14.858], [8.563, 1.453, 16.969], [3.33, 6.363, 16.052], [0.962, 6.918, 16.471], [2.576, 6.434, 13.386], [3.619, -0.041, 14.833], [9.565, 3.671, 13.829], [4.936, 9.593, 13.771], [6.526, 7.311, 13.787], [10.261, 7.176, 14.003], [3.487, 3.72, 17.116], [6.304, 5.4, 13.855], [4.534, 9.354, 16.644], [5.91, 10.216, 17.674], [8.692, 8.207, 14.662], [2.169, 0.786, 14.07]]}, "run_times": ["melt and quench of 2 cells with the learned potential PET-MAD, 64 runs (177 atoms): 2,523 to 6,088 s each on 4 vCPUs (AMD EPYC, Intel Xeon).", "r²SCAN relaxation, 128 runs (177 atoms): 108 to 919 s each on 16 vCPUs (AMD EPYC, Intel Xeon).", "HSE06 single point, 4 runs (177 atoms): 481 to 632 s each on 16 vCPUs (AMD EPYC)."]}